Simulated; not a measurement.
{"formula": "MgMnNiRh", "space_group": "F-43m", "property": "magnetic ground state among collinear orders", "method": {"name": "r²SCAN", "program": "dft", "known_error": "On metals of V to Ni other than oxides and halides in our tests, it told rightly whether a magnet has a net moment or is an antiferromagnet in 82 of 96, made strong magnets' net moments 14% too large on average, and gave moments to 13 of 22 that have no magnetic order. Its competing phases and elements may have used any of our builds. Put on one zero, their energies agreed within 0.13 meV per atom in nine of ten, but about one magnetic run in fifty ended in another state."}, "notes": ["The moments are spins alone, and a site's is that within a sphere whose radius is about 0.4 of its atom's shortest bond.", "Moments that are too large can reverse the polarisation's sign, as they do in iron.", "In our tests r²SCAN made most magnetic metals' net moments too large, a few by over half. A weak moment can be several times too large, and even a large one may not be real."], "caution": "Some of these results are doubtful; see the notes after them.", "values": {"magnetic_order": "ferromagnetic", "kind_of_order_is_decided_in_this_method": true, "net_moment_μB_per_formula_unit": 4.57, "magnetisation_T": 0.98, "site_moments_μB": {"Mg": -0.06, "Mn": 3.79, "Ni": 0.63, "Rh": 0.37}, "spin_polarisation_at_fermi_level_percent": -12, "list_of_orders": [{"order": "parallel spins", "energy_meV_per_magnetic_atom": 0}, {"order": "spins opposed in 1/4 of the Mn–Mn pairs at 4.25 Å and half at 6.02 Å", "energy_meV_per_magnetic_atom": 15.7}, {"order": "spins opposed in half of the Mn–Mn pairs at 4.25 Å and all at 6.02 Å", "energy_meV_per_magnetic_atom": 37}, {"order": "spins opposed in 2/3 of the Mn–Mn pairs at 4.25 Å and 1/3 at 6.02 Å", "energy_meV_per_magnetic_atom": 60}]}, "structure": {"cell": {"a": 6.017}, "sites": [["Mg", "4a", 0, 0, 0], ["Mn", "4b", 0.5, 0.5, 0.5], ["Ni", "4c", 0.25, 0.25, 0.25], ["Rh", "4d", 0.75, 0.75, 0.75]], "relaxed_in": "r²SCAN", "starting_structure": "a calculated one from the Alexandria database"}, "ground_state": {"method": "r²SCAN", "program": "dft", "energy_above_hull_meV_per_atom": 39}, "notes_on_the_results": {"notes": ["By their coarse meshes of k-points, the list's energies can be several meV off.", "The polarisation is averaged over about 0.1 eV, and is negative since it favours the minority spin.", "This is the lowest state found from six collinear starts. The list's distances and energies, per Mn or Ni atom, are from rougher runs with fewer k-points, on the structure relaxed from parallel spins. With the two compared states relaxed and with the full k-points, the best other state of short period (spins opposed in half of the pairs at 4.25 Å and all at 6.02 Å) lies 35 meV per Mn or Ni atom higher. An order that turns over less often, as with two layers up and two down, or unevenly, as with one spin in four, lies closer to parallel spins, at +13.4 meV per Mn or Ni atom with the full k-points, but isn't counted as the best other state. The list leaves out further states, from +68 up."]}}